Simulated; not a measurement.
{"formula": "CHKN2", "space_group": "P2_12_12_1", "property": "lattice thermal conductivity", "of": {"temperature_K": 300}, "method": {"name": "the phonons' Boltzmann equation with three-phonon, four-phonon and isotope scattering, and wave-like tunnelling between branches, on forces from r²SCAN+rVV10", "program": "The DFT code, phono3py 4.13 and FourPhonon 1.3, with our own scripts for the force constants", "known_error": "In our tests near 300 K, some in PBEsol, crystals that were too anharmonic for this method or had imaginary modes came out at 0.3 to 4 times the measured value."}, "notes": ["An element's sites are numbered in the order in which the structure lists them.", "Wavevectors q are in the reciprocal axes of the conventional cell.", "The remaining notes are on the crystal's structure and ground state.", "The gap in r²SCAN+rVV10 is typically 20 to 30% too narrow, by our tests."], "caution": "Some of these results are doubtful; see the notes after them.", "structure": {"cell": {"a": 7.059, "b": 8.863, "c": 8.89}, "sites": [["K", "4a", 0.0087, 0.2463, 0.1452], ["K", "4a", 0.2384, 0.106, 0.5094], ["C", "4a", 0.0185, 0.2548, 0.8097], ["C", "4a", 0.2291, 0.4413, 0.4951], ["N", "4a", 0.114, 0.4335, 0.3972], ["N", "4a", 0.1152, 0.8499, 0.703], ["N", "4a", 0.1324, 0.1574, 0.8301], ["N", "4a", 0.1371, 0.5607, 0.0908], ["H", "4a", 0.0752, 0.9533, 0.7442], ["H", "4a", 0.1729, 0.5209, 0.1955]], "relaxed_in": "r²SCAN+rVV10", "starting_structure": "a measured one from the Crystallography Open Database"}, "values": {"conductivity_W_per_m_K": null}, "ground_state": {"method": "r²SCAN+rVV10", "program": "dft", "energy_above_hull_meV_per_atom": 21, "magnetic_order": "none"}, "notes_on_the_results": {"notes": ["The conductivity isn't settled, since the calculation gives its phonons a mean width of 51.6% of their frequencies, counting none as over 100%, which is too wide for the method, whose limit is 8%. That width may be the method's error, since the crystal has stiff bonds, with phonons up to 3306 cm⁻¹, and where such bonds swing, as in a molecular ion, this method can overstate four-phonon scattering. Without four-phonon scattering, whose calculated rates are unsure once they are so high, the mean width would be 6.8%. The fitted force constants give no imaginary phonon.", "The solution itself came to 1.25 W/(m K), as a mean over directions. That and the figures below may be far off, and count as no values. In our tests, crystals that were too anharmonic mostly came out at 0.4 to 0.9 times their measured conductivities, but CuI at 4 times. The force constants were fitted to the forces in 70 randomly displaced supercells, with Born charges found by perturbation theory with r²SCAN.", "By direction, the solution came to 1.16 W/(m K) along a, 1.16 along b and 1.43 along c.", "The heat capacity is 1.86 MJ/(m³ K). In displacements as large as classical thermal motion's, the cubic forces are 20% of the harmonic ones. The strongest bonds set that figure, which says little of a loosely held atom. Over all the modes, most of which carry little heat, the phonons' widths are on average 51.6% of their frequencies, and would be 6.8% without four-phonon scattering. Four-phonon collisions make 79% of the scattering of those that carry the heat.", "Half of the heat is carried by phonons below 65 cm⁻¹, and nine tenths below 164, in a spectrum that reaches 3306 and whose widest gap runs from 2198 to 3263. Half is carried by free paths of over 0.28 nm, in modes that hold 2.9% of the heat capacity. Half is carried by phonons that are faster than 1.7 km/s, and half by those that live longer than 0.18 ps. These medians follow whichever modes still carry the heat, so more scattering can raise them.", "By frequency, in steps of 20 cm⁻¹ from zero, the shares of the heat are 15, 18, 16, 8, 15, 12, 5, 2, 4 and 3%, with 3% above 200. By branch, counted from the lowest at each wavevector, the first 6 carry 13, 22, 5, 4, 5 and 2%, and the other 114 together 49%.", "These are the 8 modes with the largest shares of the heat on this mesh of 125 wavevectors, each with its number of equivalent wavevectors, its frequency, speed and lifetime, and their joint share: branch 2 at q = (0, 0, 1/5), ×2, 15 cm⁻¹, 1.9 km/s, 5.5 ps, 7.9%; branch 2 at q = (0, 1/5, 1/5), ×4, 26 cm⁻¹, 2.4 km/s, 0.83 ps, 3.4%; branch 1 at q = (0, 1/5, 1/5), ×4, 19 cm⁻¹, 1.9 km/s, 1.1 ps, 2.5%; branch 2 at q = (1/5, 1/5, 1/5), ×8, 32 cm⁻¹, 2.4 km/s, 0.28 ps, 2.2%; branch 5 at q = (1/5, 0, 1/5), ×4, 54 cm⁻¹, 3.8 km/s, 0.17 ps, 2.0%; branch 2 at q = (1/5, 1/5, 0), ×4, 28 cm⁻¹, 2.3 km/s, 0.39 ps, 1.6%; branch 13 at q = (2/5, 0, 1/5), ×4, 93 cm⁻¹, 2.8 km/s, 0.32 ps, 1.4%; branch 13 at q = (2/5, 1/5, 0), ×4, 93 cm⁻¹, 2.9 km/s, 0.26 ps, 1.3%. The modes nearest Γ also stand for the longer waves that the mesh misses, so their shares, and those of the lowest frequencies, depend on the mesh. The four-phonon rates are sampled at random, so the lifetime and share of a mode that is scattered mostly that way can be far off.", "It would be 25% higher without four-phonon scattering, the same with one isotope of each element, and the same by relaxation times, which treat every collision as resisting the flow. Tunnelling between modes gives 96% of it, or 1.2 W/(m K), which is left out of the shares of the heat above. In grains of 100 nm, whose walls scatter every phonon, it is 1.25 W/(m K), or 100% as much. That includes 1.2 W/(m K) of tunnelling, which was calculated again with the walls' scattering added to the modes' widths. Of the heat in those grains, tunnelling aside, half is carried below 66 cm⁻¹ and nine tenths below 164, and the lowest three branches carry 39%. With tunnelling, the conductivity within such a grain is 1.16 W/(m K) along a, 1.16 along b and 1.43 along c. Tunnelling isn't calculated again for the mean values without four-phonon scattering and with one isotope of each element, but is held at 1.2 W/(m K).", "By the fitted force constants, the lowest optical mode at Γ is 30 cm⁻¹, with 52% of its kinetic energy on N (26% on N1 and 24% on N4) and 38% on K (25% on K1 and 14% on K2); and the lowest mode of the waves that double the cell, at q = (0, 1/2, 0), is 24 cm⁻¹, with 44% of its kinetic energy on K (22% on K2 and 22% on K1), 41% on N (12% on N1 and 11% on N4) and 13% on C. Under 40 cm⁻¹ the fit can be off by tens of cm⁻¹, and can hide a weak instability. A mode can be low because its atoms are heavy, so these shares needn't show which atom is held most loosely.", "At 300 K its phonons are strongly damped. Heat then also shifts their frequencies, which is left out, and can change the value by a third or more. The widths and the four-phonon share may be too high, and the conductivity too low, since the crystal has stiff bonds, with phonons up to 3306 cm⁻¹, and where such bonds swing, as in a molecular ion, this method can overstate four-phonon scattering. Hydrogen's zero-point motion is large, and its effect on the force constants is left out. In our test, r²SCAN gave LiH 1.5 times its measured conductivity, and NaH 3 times a pressed pellet's.", "In its harmonic spectrum, by frozen waves, a mode at Γ or on the zone's boundary is too soft, beside the calculation's noise, to be sure of its frequency or that it's real."]}, "run_times": {"this_property": ["Drawing of randomly displaced supercells: 4 s on 4 vCPUs (AMD EPYC).", "r²SCAN+rVV10 single point, 74 runs: from 7 s (160 atoms, 1 k-point) to 36 s (200 atoms, 4 k-points) on 16 vCPUs (AMD EPYC), summing to 22 min.", "r²SCAN DFPT permittivity and Born charges with their ground state (40 atoms, 16 k-points, further k-points of its own for the field's response): 19 s on 16 vCPUs (AMD EPYC).", "phono3py and FourPhonon, phonon Boltzmann transport with three-phonon scattering and randomly sampled four-phonon processes, after a fit of force constants to given forces (40 atoms, 125 three-phonon q-points): 13 min on 16 vCPUs (AMD EPYC).", "Together these used 9.3 vCPU-hours."]}}